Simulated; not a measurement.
{"series": "Capture at the (0/-1) level of Fe_Ga in β-Ga₂O₃, alone and with a neighbouring defect", "what_changes": "the neighbour", "about": "These values are gathered from the members' own records, and the series may have further members that aren't given here. A pair of members is compared in the methods that have both. The methods disagree on it if two put it in opposite orders, each by more than any stated margin, and it's otherwise too close to tell if one is within that margin. Signs are counted likewise. A percentage is null where the mean size is within the margin. Agreement between methods doesn't show that they're right.", "quantities": [{"quantity": "the level above the valence band, in eV", "methods_and_checks": ["DFT, in supercells of 120 to 224 sites, with the screened hybrid HSE06, r²SCAN with 1/ε∞ of exact exchange (DD-r²SCAN), the middle-range hybrid HISS and plain r²SCAN. Each has its own band edges and its own curves, along the line between the two charges' minima. A small v is a vacancy. HSE06's levels passed their lab check, missing 55 measured ones, mostly in Si, Ge and GaN, by 0.13 eV on average (10% of the gap), while HISS's and r²SCAN's failed it. HSE06's differences within a host missed by 0.14 eV, nearly their own mean size, its only three in oxides were about 0.4 eV too shallow, and no gate oxide or silicon nitride was checked."], "members": [{"member": "Fe_Ga", "note": "It lies on site 2 of Ga's 2 kinds (6 O at a mean 2.00 Å in the crystal). Its own record has further notes. It's outside the gap in r²SCAN.", "HSE06": 3.76, "DD-r²SCAN": 4.56, "HISS": 4.07, "r²SCAN": 3.16}, {"member": "Fe_Ga–Li_Ga", "note": "It lies on site 1 of Ga's 2 kinds (4 O at a mean 1.84 Å in the crystal) and site 2 of Ga's 2 kinds (6 O at a mean 2.00 Å in the crystal). Its own record has further notes.", "HSE06": 1.33, "HISS": 1.95}, {"member": "Be_Ga–Fe_Ga", "note": "It lies on site 1 of Ga's 2 kinds (4 O at a mean 1.84 Å in the crystal) and site 2 of Ga's 2 kinds (6 O at a mean 2.00 Å in the crystal).", "HISS": 1.54, "r²SCAN": 1.06}, {"member": "C_O–Fe_Ga", "note": "It lies on site 2 of Ga's 2 kinds (6 O at a mean 2.00 Å in the crystal) and site 3 of O's 3 kinds (3 Ga at a mean 1.87 Å in the crystal). Its own record has further notes.", "HSE06": 3.42, "DD-r²SCAN": 4.01, "HISS": 4.06, "r²SCAN": 2.26}, {"member": "Fe_Ga–Mg_Ga", "note": "It lies on site 2 of Ga's 2 kinds (6 O at a mean 2.00 Å in the crystal) and site 2 of Ga's 2 kinds (6 O at a mean 2.00 Å in the crystal).", "HSE06": 1.19, "DD-r²SCAN": 1.44, "HISS": 1.33, "r²SCAN": 1.01}, {"member": "Al_Ga–Fe_Ga", "note": "It lies on site 2 of Ga's 2 kinds (6 O at a mean 2.00 Å in the crystal) and site 2 of Ga's 2 kinds (6 O at a mean 2.00 Å in the crystal). It's outside the gap in r²SCAN.", "HSE06": 3.73, "DD-r²SCAN": 4.54, "HISS": 4.05, "r²SCAN": 3.15}, {"member": "Fe_Ga–S_O", "note": "It lies on site 1 of O's 3 kinds (3 Ga at a mean 1.91 Å in the crystal) and site 2 of Ga's 2 kinds (6 O at a mean 2.00 Å in the crystal).", "HSE06": 3.58, "DD-r²SCAN": 4.38, "HISS": 3.92, "r²SCAN": 2.99}, {"member": "Ca_Ga–Fe_Ga", "note": "It lies on site 2 of Ga's 2 kinds (6 O at a mean 2.00 Å in the crystal) and site 2 of Ga's 2 kinds (6 O at a mean 2.00 Å in the crystal).", "HSE06": 1.29, "DD-r²SCAN": 1.53, "HISS": 1.43}, {"member": "Fe_Ga–Zn_Ga", "note": "It lies on site 1 of Ga's 2 kinds (4 O at a mean 1.84 Å in the crystal) and site 2 of Ga's 2 kinds (6 O at a mean 2.00 Å in the crystal).", "HSE06": 1.3, "DD-r²SCAN": 1.57, "HISS": 1.46, "r²SCAN": 1.12}, {"member": "Fe_Ga–In_Ga", "note": "It lies on site 2 of Ga's 2 kinds (6 O at a mean 2.00 Å in the crystal) and site 2 of Ga's 2 kinds (6 O at a mean 2.00 Å in the crystal). It's outside the gap in r²SCAN.", "HSE06": 3.73, "DD-r²SCAN": 4.53, "HISS": 4.05, "r²SCAN": 3.14}]}, {"quantity": "the mean of the two charges' relaxation energies, in eV", "methods_and_checks": ["DFT, in supercells of 120 to 224 sites, with the screened hybrid HSE06, r²SCAN with 1/ε∞ of exact exchange (DD-r²SCAN), the middle-range hybrid HISS and plain r²SCAN. Each has its own band edges and its own curves, along the line between the two charges' minima. A small v is a vacancy. These missed their lab check: 20 in HSE06, mostly in GaN, were too large by 0.17 eV on average (53% of their mean), as an offset and not a factor, though changes within a host were good to 28%."], "members": [{"member": "Fe_Ga", "note": "It lies on site 2 of Ga's 2 kinds (6 O at a mean 2.00 Å in the crystal). Its own record has further notes. r²SCAN's rests on an extended curve.", "HSE06": 0.95, "DD-r²SCAN": 1.02, "HISS": 1.05, "r²SCAN": 0.69}, {"member": "Fe_Ga–Li_Ga", "note": "It lies on site 1 of Ga's 2 kinds (4 O at a mean 1.84 Å in the crystal) and site 2 of Ga's 2 kinds (6 O at a mean 2.00 Å in the crystal). Its own record has further notes. r²SCAN's rests on an extended curve. In HSE06, HISS and r²SCAN Fe_Ga–Li_Ga(-1) changes its electronic state on the way to the conduction band, probably as its remaining hole hops to the carrier's atom.", "HSE06": 1.2, "HISS": 1.43, "r²SCAN": 1.03}, {"member": "Be_Ga–Fe_Ga", "note": "It lies on site 1 of Ga's 2 kinds (4 O at a mean 1.84 Å in the crystal) and site 2 of Ga's 2 kinds (6 O at a mean 2.00 Å in the crystal). r²SCAN's rests on an extended curve.", "HSE06": 1.42, "r²SCAN": 1.28}, {"member": "C_O–Fe_Ga", "note": "It lies on site 2 of Ga's 2 kinds (6 O at a mean 2.00 Å in the crystal) and site 3 of O's 3 kinds (3 Ga at a mean 1.87 Å in the crystal). Its own record has further notes. r²SCAN's rests on an extended curve.", "HSE06": 1.65, "DD-r²SCAN": 1.71, "HISS": 1.58}, {"member": "Fe_Ga–Mg_Ga", "note": "It lies on site 2 of Ga's 2 kinds (6 O at a mean 2.00 Å in the crystal) and site 2 of Ga's 2 kinds (6 O at a mean 2.00 Å in the crystal).", "HSE06": 1.05, "DD-r²SCAN": 1.01, "HISS": 1.14, "r²SCAN": 0.94}, {"member": "Al_Ga–Fe_Ga", "note": "It lies on site 2 of Ga's 2 kinds (6 O at a mean 2.00 Å in the crystal) and site 2 of Ga's 2 kinds (6 O at a mean 2.00 Å in the crystal). r²SCAN's rests on an extended curve.", "DD-r²SCAN": 1.03, "HISS": 1.06, "r²SCAN": 0.72}, {"member": "Fe_Ga–S_O", "note": "It lies on site 1 of O's 3 kinds (3 Ga at a mean 1.91 Å in the crystal) and site 2 of Ga's 2 kinds (6 O at a mean 2.00 Å in the crystal). r²SCAN's rests on an extended curve.", "HSE06": 0.81, "DD-r²SCAN": 0.87, "HISS": 0.89, "r²SCAN": 0.67}, {"member": "Ca_Ga–Fe_Ga", "note": "It lies on site 2 of Ga's 2 kinds (6 O at a mean 2.00 Å in the crystal) and site 2 of Ga's 2 kinds (6 O at a mean 2.00 Å in the crystal).", "HSE06": 1.08, "DD-r²SCAN": 1.05, "HISS": 1.17, "r²SCAN": 0.97}, {"member": "Fe_Ga–Zn_Ga", "note": "It lies on site 1 of Ga's 2 kinds (4 O at a mean 1.84 Å in the crystal) and site 2 of Ga's 2 kinds (6 O at a mean 2.00 Å in the crystal).", "HSE06": 1.08, "DD-r²SCAN": 1.01, "HISS": 1.17, "r²SCAN": 0.97}, {"member": "Fe_Ga–In_Ga", "note": "It lies on site 2 of Ga's 2 kinds (6 O at a mean 2.00 Å in the crystal) and site 2 of Ga's 2 kinds (6 O at a mean 2.00 Å in the crystal). r²SCAN's rests on an extended curve.", "HSE06": 0.95, "DD-r²SCAN": 1.02, "HISS": 1.06, "r²SCAN": 0.71}]}, {"quantity": "the classical barrier to capturing an electron, in eV, where the level is in the gap and the curves give one under 2.5", "methods_and_checks": ["DFT, in supercells of 120 to 224 sites, with the screened hybrid HSE06, r²SCAN with 1/ε∞ of exact exchange (DD-r²SCAN), the middle-range hybrid HISS and plain r²SCAN. Each has its own band edges and its own curves, along the line between the two charges' minima. A small v is a vacancy. These missed their lab check: half of 16 in HSE06 were 0.12 to 2.3 eV where the measured activation energy is under 0.09, so a high one doesn't show that the real capture is slow."], "members": [{"member": "Fe_Ga", "note": "It lies on site 2 of Ga's 2 kinds (6 O at a mean 2.00 Å in the crystal). Its own record has further notes.", "HSE06": 0.06, "DD-r²SCAN": 0.0, "HISS": 0.02}, {"member": "Fe_Ga–Li_Ga", "note": "It lies on site 1 of Ga's 2 kinds (4 O at a mean 1.84 Å in the crystal) and site 2 of Ga's 2 kinds (6 O at a mean 2.00 Å in the crystal). Its own record has further notes. HSE06's and HISS's rest on an extended curve. In HSE06 and HISS Fe_Ga–Li_Ga(-1) changes its electronic state on the way to the conduction band, probably as its remaining hole hops to the carrier's atom."}, {"member": "Be_Ga–Fe_Ga", "note": "It lies on site 1 of Ga's 2 kinds (4 O at a mean 1.84 Å in the crystal) and site 2 of Ga's 2 kinds (6 O at a mean 2.00 Å in the crystal).", "r²SCAN": 0.03}, {"member": "C_O–Fe_Ga", "note": "It lies on site 2 of Ga's 2 kinds (6 O at a mean 2.00 Å in the crystal) and site 3 of O's 3 kinds (3 Ga at a mean 1.87 Å in the crystal). Its own record has further notes. HSE06's, DD-r²SCAN's, HISS's and r²SCAN's rest on an extended curve.", "HISS": 0.02}, {"member": "Fe_Ga–Mg_Ga", "note": "It lies on site 2 of Ga's 2 kinds (6 O at a mean 2.00 Å in the crystal) and site 2 of Ga's 2 kinds (6 O at a mean 2.00 Å in the crystal)."}, {"member": "Al_Ga–Fe_Ga", "note": "It lies on site 2 of Ga's 2 kinds (6 O at a mean 2.00 Å in the crystal) and site 2 of Ga's 2 kinds (6 O at a mean 2.00 Å in the crystal).", "HSE06": 0.06, "DD-r²SCAN": 0.0, "HISS": 0.02}, {"member": "Fe_Ga–S_O", "note": "It lies on site 1 of O's 3 kinds (3 Ga at a mean 1.91 Å in the crystal) and site 2 of Ga's 2 kinds (6 O at a mean 2.00 Å in the crystal).", "HSE06": 0.01, "DD-r²SCAN": 0.03}, {"member": "Ca_Ga–Fe_Ga", "note": "It lies on site 2 of Ga's 2 kinds (6 O at a mean 2.00 Å in the crystal) and site 2 of Ga's 2 kinds (6 O at a mean 2.00 Å in the crystal)."}, {"member": "Fe_Ga–Zn_Ga", "note": "It lies on site 1 of Ga's 2 kinds (4 O at a mean 1.84 Å in the crystal) and site 2 of Ga's 2 kinds (6 O at a mean 2.00 Å in the crystal)."}, {"member": "Fe_Ga–In_Ga", "note": "It lies on site 2 of Ga's 2 kinds (6 O at a mean 2.00 Å in the crystal) and site 2 of Ga's 2 kinds (6 O at a mean 2.00 Å in the crystal).", "HSE06": 0.06, "DD-r²SCAN": 0.0, "HISS": 0.02}]}, {"quantity": "the classical barrier to capturing a hole, in eV, where the level is in the gap and the curves give one under 2.5", "methods_and_checks": ["DFT, in supercells of 120 to 224 sites, with the screened hybrid HSE06, r²SCAN with 1/ε∞ of exact exchange (DD-r²SCAN), the middle-range hybrid HISS and plain r²SCAN. Each has its own band edges and its own curves, along the line between the two charges' minima. A small v is a vacancy. These missed their lab check: half of 16 in HSE06 were 0.12 to 2.3 eV where the measured activation energy is under 0.09, so a high one doesn't show that the real capture is slow."], "members": [{"member": "Fe_Ga", "note": "It lies on site 2 of Ga's 2 kinds (6 O at a mean 2.00 Å in the crystal). Its own record has further notes."}, {"member": "Fe_Ga–Li_Ga", "note": "It lies on site 1 of Ga's 2 kinds (4 O at a mean 1.84 Å in the crystal) and site 2 of Ga's 2 kinds (6 O at a mean 2.00 Å in the crystal). Its own record has further notes. HSE06's, HISS's and r²SCAN's rest on an extended curve.", "HSE06": 0.01, "HISS": 0.07, "r²SCAN": 0.04}, {"member": "Be_Ga–Fe_Ga", "note": "It lies on site 1 of Ga's 2 kinds (4 O at a mean 1.84 Å in the crystal) and site 2 of Ga's 2 kinds (6 O at a mean 2.00 Å in the crystal). HSE06's, HISS's and r²SCAN's rest on an extended curve.", "HSE06": 0.02, "HISS": 0.03, "r²SCAN": 0.0}, {"member": "C_O–Fe_Ga", "note": "It lies on site 2 of Ga's 2 kinds (6 O at a mean 2.00 Å in the crystal) and site 3 of O's 3 kinds (3 Ga at a mean 1.87 Å in the crystal). Its own record has further notes. HSE06's is not found, as the level stops moving."}, {"member": "Fe_Ga–Mg_Ga", "note": "It lies on site 2 of Ga's 2 kinds (6 O at a mean 2.00 Å in the crystal) and site 2 of Ga's 2 kinds (6 O at a mean 2.00 Å in the crystal). HSE06's, DD-r²SCAN's, HISS's and r²SCAN's rest on an extended curve.", "HSE06": 0.02, "HISS": 0.04, "r²SCAN": 0.01}, {"member": "Al_Ga–Fe_Ga", "note": "It lies on site 2 of Ga's 2 kinds (6 O at a mean 2.00 Å in the crystal) and site 2 of Ga's 2 kinds (6 O at a mean 2.00 Å in the crystal)."}, {"member": "Fe_Ga–S_O", "note": "It lies on site 1 of O's 3 kinds (3 Ga at a mean 1.91 Å in the crystal) and site 2 of Ga's 2 kinds (6 O at a mean 2.00 Å in the crystal)."}, {"member": "Ca_Ga–Fe_Ga", "note": "It lies on site 2 of Ga's 2 kinds (6 O at a mean 2.00 Å in the crystal) and site 2 of Ga's 2 kinds (6 O at a mean 2.00 Å in the crystal). HSE06's, DD-r²SCAN's and r²SCAN's rest on an extended curve.", "HSE06": 0.03, "HISS": 0.05, "r²SCAN": 0.02}, {"member": "Fe_Ga–Zn_Ga", "note": "It lies on site 1 of Ga's 2 kinds (4 O at a mean 1.84 Å in the crystal) and site 2 of Ga's 2 kinds (6 O at a mean 2.00 Å in the crystal). HSE06's, DD-r²SCAN's, HISS's and r²SCAN's rest on an extended curve.", "HSE06": 0.05, "HISS": 0.07, "r²SCAN": 0.03}, {"member": "Fe_Ga–In_Ga", "note": "It lies on site 2 of Ga's 2 kinds (6 O at a mean 2.00 Å in the crystal) and site 2 of Ga's 2 kinds (6 O at a mean 2.00 Å in the crystal)."}]}]}